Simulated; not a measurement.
{"series": "Crystals in Pm-3m with 1 Pd and 1 X in the primitive cell (further candidates)", "what_changes": "the element X, and at times its site or the structure's type", "about": "These values are gathered from the members' own records, and the series may have further members that aren't given here. A pair of members is compared in the methods that have both. The methods disagree on it if two put it in opposite orders, each by more than any stated margin, and it's otherwise too close to tell if one is within that margin. Signs are counted likewise. A percentage is null where the mean size is within the margin. Agreement between methods doesn't show that they're right.", "quantities": [{"quantity": "the mean ρλ at 295 K, in 1e-16 Ω m²", "methods_and_checks": ["Plane-wave PAW DFT in our DFT code, on perfect crystals, each at its functional's own 0 K lattice."], "members": [{"member": "PdBe (space group Pm-3m)", "note": "Its lattice has imaginary harmonic phonons at 295 K in r²SCAN, PBEsol, RPBE and r²SCAN with spin–orbit coupling, of up to 2.4i meV. Whether the real crystal keeps this structure wasn't calculated.", "r²SCAN": 7.97, "PBEsol": 8.06, "RPBE": 8.04, "r²SCAN with spin–orbit coupling": 8.03, "LAK": 8.01, "TASK": 7.64, "HSE06": 8.44}, {"member": "PdAl (space group Pm-3m)", "r²SCAN": 8.11, "PBEsol": 8.02, "RPBE": 8.28, "r²SCAN with spin–orbit coupling": 8.15, "LAK": 8.11, "TASK": 8.19, "HSE06": 8.09}, {"member": "ScPd (space group Pm-3m)", "note": "In RPBE the program warned that its phonons hadn't converged with their meshes. In HSE06 the program warned of a possible lower state, with a gap or unpaired spins, though true metals can get that warning too. A search of the primitive cell found none.", "r²SCAN": 7.85, "PBEsol": 7.6, "RPBE": 8.11, "r²SCAN with spin–orbit coupling": 7.93, "LAK": 7.84, "TASK": 7.86, "HSE06": 7.82}, {"member": "PdCu (space group Pm-3m)", "r²SCAN": 9.81, "PBEsol": 8.64, "RPBE": 10.2, "r²SCAN with spin–orbit coupling": 10.0, "LAK": 11.0, "TASK": 10.7, "HSE06": 12.4}, {"member": "PdIn (space group Pm-3m)", "r²SCAN": 9.05, "PBEsol": 8.85, "RPBE": 9.15, "r²SCAN with spin–orbit coupling": 9.06, "LAK": 9.12, "TASK": 9.02, "HSE06": 9.11, "r²SCAN in VASP": 9.06}, {"member": "LuPd (space group Pm-3m)", "note": "In PBEsol the program warned that its phonons hadn't converged with their meshes.", "r²SCAN": 8.41, "PBEsol": 8.31, "RPBE": 8.7, "r²SCAN with spin–orbit coupling": 8.5, "LAK": 8.39, "TASK": 8.41, "HSE06": 8.39}], "agreement": {"margin": 0.05, "all methods": {"on_each_member's_sign": {"agree": 6, "disagree": 0}, "on_each_pair's_order": {"agree": 11, "disagree": 3, "too_close_to_tell": 1}}, "PBEsol against r²SCAN": {"on_each_member's_sign": {"agree": 6, "disagree": 0}, "on_each_pair's_order": {"agree": 13, "disagree": 1, "too_close_to_tell": 1}, "mean_difference": -0.287, "mean_absolute_difference_as_percent_of_the_mean_size": 3.7, "mean_absolute_difference_in_changes_between_members_as_percent_of_their_mean_size": 51.6}, "RPBE against r²SCAN": {"on_each_member's_sign": {"agree": 6, "disagree": 0}, "on_each_pair's_order": {"agree": 14, "disagree": 1}, "mean_difference": 0.213, "mean_absolute_difference_as_percent_of_the_mean_size": 2.5, "mean_absolute_difference_in_changes_between_members_as_percent_of_their_mean_size": 16.9}, "r²SCAN with spin–orbit coupling against r²SCAN": {"on_each_member's_sign": {"agree": 6, "disagree": 0}, "on_each_pair's_order": {"agree": 15, "disagree": 0}, "mean_difference": 0.0783, "mean_absolute_difference_as_percent_of_the_mean_size": 0.9, "mean_absolute_difference_in_changes_between_members_as_percent_of_their_mean_size": 8.0}, "LAK against r²SCAN": {"on_each_member's_sign": {"agree": 6, "disagree": 0}, "on_each_pair's_order": {"agree": 15, "disagree": 0}, "mean_difference": 0.212, "mean_absolute_difference_as_percent_of_the_mean_size": 2.6, "mean_absolute_difference_in_changes_between_members_as_percent_of_their_mean_size": 47.5}, "TASK against r²SCAN": {"on_each_member's_sign": {"agree": 6, "disagree": 0}, "on_each_pair's_order": {"agree": 14, "disagree": 1}, "mean_difference": 0.103, "mean_absolute_difference_as_percent_of_the_mean_size": 2.6, "mean_absolute_difference_in_changes_between_members_as_percent_of_their_mean_size": 48.3}, "HSE06 against r²SCAN": {"on_each_member's_sign": {"agree": 6, "disagree": 0}, "on_each_pair's_order": {"agree": 13, "disagree": 1, "too_close_to_tell": 1}, "mean_difference": 0.508, "mean_absolute_difference_as_percent_of_the_mean_size": 6.2, "mean_absolute_difference_in_changes_between_members_as_percent_of_their_mean_size": 109.8}}}, {"quantity": "the bulk's mean phonon-limited resistivity at 295 K, in µΩ cm", "methods_and_checks": ["Plane-wave PAW DFT in our DFT code, on perfect crystals, each at its functional's own 0 K lattice. The linearised Boltzmann equation was solved with harmonic phonons and their couplings from density-functional perturbation theory. It leaves out thermal expansion, anharmonicity, defects, and scattering by other electrons or by spins. A mean resistivity is that of the mean conductivity. A mean free path is the Fermi surface's ρλ over the resistivity, unless it's weighted by the current. This method missed its lab check. At room temperature the main method differed from the measured phonon-limited resistivities of 10 compounds by a factor of 1.6 on average (7 too low). Studies of one compound can differ by 70%. It differed from 16 less certain values, most of which include defects' resistance, by a factor of 1.9 on average (15 too low)."], "members": [{"member": "PdBe (space group Pm-3m)", "note": "Its lattice has imaginary harmonic phonons at 295 K in r²SCAN, PBEsol, RPBE and r²SCAN with spin–orbit coupling, of up to 2.4i meV. Whether the real crystal keeps this structure wasn't calculated."}, {"member": "PdAl (space group Pm-3m)", "r²SCAN": 7.24, "PBEsol": 7.68, "RPBE": 8.36, "r²SCAN with spin–orbit coupling": 7.46}, {"member": "ScPd (space group Pm-3m)", "note": "In RPBE the program warned that its phonons hadn't converged with their meshes.", "r²SCAN": 10.2, "PBEsol": 11.6, "RPBE": 10.4, "r²SCAN with spin–orbit coupling": 10.6}, {"member": "PdCu (space group Pm-3m)", "r²SCAN": 3.76, "PBEsol": 4.41, "RPBE": 4.45, "r²SCAN with spin–orbit coupling": 3.91}, {"member": "PdIn (space group Pm-3m)", "r²SCAN": 10.2, "PBEsol": 12.1, "RPBE": 19.0, "r²SCAN with spin–orbit coupling": 10.5}, {"member": "LuPd (space group Pm-3m)", "note": "In PBEsol the program warned that its phonons hadn't converged with their meshes.", "r²SCAN": 7.76, "PBEsol": 7.91, "RPBE": 7.83, "r²SCAN with spin–orbit coupling": 8.2}], "agreement": {"margin": 0.05, "all methods": {"on_each_member's_sign": {"agree": 5, "disagree": 0}, "on_each_pair's_order": {"agree": 8, "disagree": 2}}, "PBEsol against r²SCAN": {"on_each_member's_sign": {"agree": 5, "disagree": 0}, "on_each_pair's_order": {"agree": 9, "disagree": 0, "too_close_to_tell": 1}, "mean_difference": 0.908, "mean_absolute_difference_as_percent_of_the_mean_size": 11.6, "mean_absolute_difference_in_changes_between_members_as_percent_of_their_mean_size": 28.2}, "RPBE against r²SCAN": {"on_each_member's_sign": {"agree": 5, "disagree": 0}, "on_each_pair's_order": {"agree": 8, "disagree": 1, "too_close_to_tell": 1}, "mean_difference": 2.18, "mean_absolute_difference_as_percent_of_the_mean_size": 27.8, "mean_absolute_difference_in_changes_between_members_as_percent_of_their_mean_size": 116.0}, "r²SCAN with spin–orbit coupling against r²SCAN": {"on_each_member's_sign": {"agree": 5, "disagree": 0}, "on_each_pair's_order": {"agree": 9, "disagree": 0, "too_close_to_tell": 1}, "mean_difference": 0.302, "mean_absolute_difference_as_percent_of_the_mean_size": 3.9, "mean_absolute_difference_in_changes_between_members_as_percent_of_their_mean_size": 4.8}}}, {"quantity": "the mean resistivity of a 10 nm square line with diffuse walls at 295 K, in µΩ cm", "methods_and_checks": ["Plane-wave PAW DFT in our DFT code, on perfect crystals, each at its functional's own 0 K lattice. Each film or square line is a flawless single crystal at 295 K, with the bulk's bands, and with walls that are assumed to scatter every electron diffusely. Grain boundaries, liners, surface states and confinement are left out, so the narrowest widths only show that model's limit. It's solved in the relaxation-time approximation, in which each state takes the transport time of the nearest patch of the Fermi surface in the bulk's full Boltzmann solution for scattering by phonons. A mean is over 192 evenly spread orientations, as for long grains in series. This model passed its lab check on elemental metals' films. With diffuse faces the main method differed from 16 measured rises in resistivity of thin single-crystal films, of 6 elemental metals and nearly all from one laboratory, by 39% on average (12 too low), where our limit for passing is 50%, and gave about half of the one magnet's. It differed from 12 less certain values by a factor of 1.5 on average. An earlier study of this model missed a stricter limit on more films. Lines are unchecked. No compound has a firm check."], "members": [{"member": "PdAl (space group Pm-3m)", "r²SCAN": 16.0, "PBEsol": 16.4, "RPBE": 17.1, "r²SCAN with spin–orbit coupling": 16.2}, {"member": "ScPd (space group Pm-3m)", "note": "In RPBE the program warned that its phonons hadn't converged with their meshes.", "r²SCAN": 18.0, "PBEsol": 19.1, "RPBE": 18.4, "r²SCAN with spin–orbit coupling": 18.4}, {"member": "PdCu (space group Pm-3m)", "r²SCAN": 13.9, "PBEsol": 13.6, "RPBE": 15.1, "r²SCAN with spin–orbit coupling": 14.4}, {"member": "PdIn (space group Pm-3m)", "r²SCAN": 19.1, "PBEsol": 20.6, "RPBE": 27.5, "r²SCAN with spin–orbit coupling": 19.3}, {"member": "LuPd (space group Pm-3m)", "note": "In PBEsol the program warned that its phonons hadn't converged with their meshes.", "r²SCAN": 16.2, "PBEsol": 16.2, "RPBE": 16.6, "r²SCAN with spin–orbit coupling": 16.7}], "agreement": {"margin": 0.2, "all methods": {"on_each_member's_sign": {"agree": 5, "disagree": 0}, "on_each_pair's_order": {"agree": 9, "disagree": 1}}, "PBEsol against r²SCAN": {"on_each_member's_sign": {"agree": 5, "disagree": 0}, "on_each_pair's_order": {"agree": 9, "disagree": 0, "too_close_to_tell": 1}, "mean_difference": 0.54, "mean_absolute_difference_as_percent_of_the_mean_size": 4.0, "mean_absolute_difference_in_changes_between_members_as_percent_of_their_mean_size": 37.9}, "RPBE against r²SCAN": {"on_each_member's_sign": {"agree": 5, "disagree": 0}, "on_each_pair's_order": {"agree": 9, "disagree": 0, "too_close_to_tell": 1}, "mean_difference": 2.3, "mean_absolute_difference_as_percent_of_the_mean_size": 13.8, "mean_absolute_difference_in_changes_between_members_as_percent_of_their_mean_size": 135.5}, "r²SCAN with spin–orbit coupling against r²SCAN": {"on_each_member's_sign": {"agree": 5, "disagree": 0}, "on_each_pair's_order": {"agree": 9, "disagree": 0, "too_close_to_tell": 1}, "mean_difference": 0.36, "mean_absolute_difference_as_percent_of_the_mean_size": 2.2, "mean_absolute_difference_in_changes_between_members_as_percent_of_their_mean_size": 7.3}}}]}